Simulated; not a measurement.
{"formula": "Sc12ZnAl3", "space_group": "P4/mmm", "property": "magnetic ground state among collinear orders", "method": {"name": "r²SCAN", "program": "dft", "known_error": "On metals with no moment on V to Ni or in an f shell in our tests, it told rightly whether a magnet has a net moment or is an antiferromagnet in 4 of 7, gave moments to 7 of 18 that have no magnetic order, and made weak magnets' moments several times too large. Its competing phases and elements may have used any of our builds. Put on one zero, their energies agreed within 0.13 meV per atom in nine of ten, but about one magnetic run in fifty ended in another state."}, "notes": ["The moments are spins alone, and a site's is that within a sphere whose radius is about 0.4 of its atom's shortest bond.", "A label such as Sc1 counts that element's sites, in the structure's order.", "The polarisation is averaged over about 0.1 eV.", "r²SCAN can give a metal moments that are too large, or that the real one lacks, and can choose the wrong order."], "caution": "Some of these results are doubtful; see the notes after them.", "values": {"magnetic_order": "ferromagnetic", "kind_of_order_is_decided_in_this_method": false, "net_moment_μB_per_formula_unit": 6.36, "magnetisation_T": 0.21, "site_moments_μB": {"Sc1": 0.22, "Sc2": 0.45, "Sc3": 0.44, "Sc4": 0.37, "Sc5": 0.43, "Zn": -0.04, "Al1": -0.06, "Al2": -0.06}, "spin_polarisation_at_fermi_level_percent": 65, "list_of_orders": [{"order": "parallel spins", "energy_meV_per_magnetic_atom": 0}, {"order": "spins opposed in half of the Sc5–Sc5 pairs at 3.13 Å and half of the Sc4–Sc4 pairs at 4.43 Å (0.2 to 0.5 μB on only half of the Sc)", "energy_meV_per_magnetic_atom": 4.6}, {"order": "spins opposed in all of the Sc1–Sc3 pairs at 4.39 Å (0.5 μB on only 1/3 of the Sc)", "energy_meV_per_magnetic_atom": 6.3}]}, "structure": {"cell": {"a": 4.431, "c": 17.7}, "sites": [["Sc", "1a", 0, 0, 0], ["Sc", "1b", 0, 0, 0.5], ["Sc", "2g", 0, 0, 0.2481], ["Sc", "4i", 0, 0.5, 0.1236], ["Sc", "4i", 0, 0.5, 0.3745], ["Zn", "1c", 0.5, 0.5, 0], ["Al", "1d", 0.5, 0.5, 0.5], ["Al", "2h", 0.5, 0.5, 0.2481]], "relaxed_in": "r²SCAN", "starting_structure": "a calculated one from the Alexandria database"}, "ground_state": {"method": "r²SCAN", "program": "dft", "energy_above_hull_meV_per_atom": 55}, "notes_on_the_results": {"notes": ["By their coarse meshes of k-points, the list's energies can be several meV off.", "The magnetic order is undecided, since the lowest states are too close to rank with confidence. One of them has opposed spins and no net moment, and the values are for another.", "This is the lowest state found from 35 collinear starts. The list's distances and energies, per magnetic atom, are from rougher runs with fewer k-points, on the structure relaxed from parallel spins. With the two compared states relaxed and with the full k-points, the best other state (spins opposed in 1/4 of the Sc1–Sc4 pairs at 3.11 Å, half of Sc5–Sc5 at 3.13 Å, none of Sc1–Sc3 at 4.39 Å and half of Sc4–Sc4 at 4.43 Å) lies 1.3 meV per magnetic atom higher. The list leaves out further states, from +21 up. The atoms that count as magnetic here are 11/12 of the Sc."]}}